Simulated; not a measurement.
{"formula": "PbCrO4", "space_group": "Pnma", "property": "relaxed structure and formation energy", "method": {"name": "r²SCAN", "program": "dft", "known_error": "On oxides and halides in our tests, it missed measured formation enthalpies by 0.07 eV per atom and volumes by 1% on average. Its competing phases and elements may have used any of our builds. Put on one zero, their energies agreed within 0.13 meV per atom in nine of ten, but about one magnetic run in fifty ended in another state."}, "notes": ["The values with spin–orbit coupling rest on a further run, with no atom moved. All the others leave it out. In our tests on four compounds of Pb, formation energies lay 0.12 eV per atom below measured enthalpies on average without the coupling, and 0.03 below with it.", "The hull is built from a list of measured and predicted phases of these elements, in the same method. Most of those were relaxed by a learned potential and then loosely by DFT, which in a few left the potential's cell as it was.", "In our tests the cohesive energies of 22 transition metals missed by 0.4 eV per atom on average, and a compound carries its elements' errors in proportion.", "Without spin–orbit coupling, which lowers free atoms of Tl, Pb, Bi and Po, the cohesive energy is too high.", "A label such as O1 counts that element's sites, in the structure's order.", "The formation energy is relative to fcc Pb, antiferromagnetic bcc Cr and O₂ molecules.", "A real form can lie above another if it is made at high pressure or temperature. DFT can also misrank two forms, as r²SCAN puts rutile above anatase, and hcp Co above bcc.", "The gap in r²SCAN is typically 20 to 30% too narrow, by our tests."], "caution": "Some of these results are doubtful; see the notes after them.", "values": {"formation_energy_eV_per_atom": -1.744, "energy_above_hull_meV_per_atom": 21, "cohesive_energy_eV_per_atom": 4.69, "band_gap_eV": 2.07, "gap_is_direct": true, "least_direct_gap_eV": 2.07, "density_g_per_cm3": 6.09, "volume_Å3_per_atom": 14.69, "magnetic_order": "none", "formation_energy_with_spin_orbit_eV_per_atom": -1.683, "band_gap_with_spin_orbit_eV": 1.98, "least_direct_gap_with_spin_orbit_eV": 1.98, "dimensions_of_bonding": 3, "is_polar": false, "nearest_neighbours_Å": {"Cr–O": 1.62, "Pb–O": 2.46}, "neighbours": {"Pb": "6 O at 2.46 to 2.74 Å [2 more O at 3.21 Å]", "Cr": "4 O (1 at 1.62, 1 at 1.63 and 2 at 1.66 Å) [CrO₄ tetrahedron]", "O1": "1 Cr at 1.63 Å and 1 Pb at 2.46 Å (Cr–O–Pb 134°)", "O2": "1 Cr at 1.62 Å and 1 Pb at 2.51 Å (Cr–O–Pb 152°)", "O3": "1 Cr at 1.66 Å and 2 Pb at 2.50 and 2.74 Å"}, "shortest_distances_of_other_pairs_Å": {"Pb–Cr": 3.48, "Cr–Cr": 3.98}, "lowest_mixture_of_other_formulas": [{"formula": "Pb2CrO5", "space_group": "C2/m", "share_of_atoms": 0.667, "formation_energy_eV_per_atom": -1.671, "structure_is_from": "the Materials Project"}, {"formula": "Cr5O12", "space_group": "Pbcn", "share_of_atoms": 0.283, "formation_energy_eV_per_atom": -1.969, "structure_is_from": "the Materials Project"}, {"formula": "O2", "space_group": "C2/m", "share_of_atoms": 0.05, "formation_energy_eV_per_atom": -0.028, "structure_is_from": "the Materials Project"}], "energy_above_that_mixture_meV_per_atom": -71}, "measured": ["Measured at 1073 K: a = 8.799 Å, b = 5.734 Å and c = 7.274 Å (Knight, Mineralogical Magazine, 2000; COD 9009515). That crystal was hot, and may have another form when cold. The relaxed one has no thermal expansion. The relaxed volume is 3.9% smaller. In the measured cell, the relaxed fractional coordinates put the farthest atom 0.30 Å from its measured place.", "Measured on PbCrO4 (P21/c): band gap 2.3 eV.", "Measured on PbCrO4 (monazite, monoclinic P21/n, P21/c): band gap 2.3 eV (optical absorption).", "Measured on PbCrO4 (P21/c): cohesive energy 2519.2 kJ/mol, or 4.3516 eV per atom (298.15 K, atomisation enthalpy at 298 K).", "Measured on PbCrO4 (P21/c): cohesive energy 2519.2 kJ/mol (298.15 K, atomisation enthalpy at 298 K).", "Measured on PbCrO4 (P21/c): cohesive energy 2519.2 kJ/mol (298 K).", "Measured: density 6.21 g/cm³ (orthorhombic).", "Measured on PbCrO4 (P21/c): formation enthalpy -930.9 kJ/mol (298.15 K).", "Measured on PbCrO4 (P21/c): formation enthalpy -1.608 eV/atom (298.15 K).", "Measured: volume 14.40 Å³/atom (diffraction)."], "structure": {"cell": {"a": 8.337, "b": 5.706, "c": 7.412}, "sites": [["Pb", "4c", 0.2049, 0.25, 0.1951], ["Cr", "4c", 0.056, 0.25, 0.6766], ["O", "4c", 0.2003, 0.25, 0.5272], ["O", "4c", 0.3815, 0.25, 0.9207], ["O", "8d", 0.0721, 0.0089, 0.7997]], "relaxed_in": "r²SCAN", "before_relaxation": {"source": "a calculated one from the Materials Project", "space_group": "Pnma", "cell": {"a": 8.304, "b": 5.874, "c": 7.734}, "sites": [["Pb", "4c", 0.2046, 0.25, 0.202], ["Cr", "4c", 0.0506, 0.25, 0.6702], ["O", "4c", 0.1947, 0.25, 0.5216], ["O", "4c", 0.3722, 0.25, 0.9221], ["O", "8d", 0.0671, 0.0103, 0.7894]]}}, "notes_on_the_results": {"notes": ["DFT reaches this structure both by itself and after a learned potential has taken the relaxation's first steps. No distortion of lower symmetry was looked for, except any that an order of spins or orbitals brings, so the crystal may be unstable against one.", "Through its 6 O, Pb shares edges with 2 Pb, and corners with 6 Cr. Through its 4 O, Cr shares corners with 6 Pb.", "The crystal lies 21 meV per atom above another structure of this formula, a measured one (COD 9015975) in space group P2_1/c. That structure has a formation energy of −1.765 eV per atom and 14.7 Å³ per atom, and is listed with 24 atoms in its primitive cell. On its own mesh of k-points, that structure's gap is 2.1 eV in r²SCAN.", "No moments survive from a start with parallel spins.", "The band gap is direct, at Γ. The valence bands are as high at a point near k = (0, 0, 0.31), to within 0.01 eV. Here k is in the reciprocal axes of the conventional cell."]}, "run_times": {"relaxation_and_ground_state": ["The learned potential PET-OMat, first guess at the structure, which DFT may not use (24 atoms): 9 s on 4 vCPUs (Intel Xeon).", "r²SCAN single point, 3 runs (24 atoms, 24 k-points): from 14 s to 15 s (both of those: spin-polarised) on 4 vCPUs (AMD EPYC), summing to 43 s.", "r²SCAN single point (24 atoms, 120 k-points): 10 s on 16 vCPUs (AMD EPYC).", "r²SCAN relaxation (24 atoms, 24 k-points, 8 steps): 14 s on 16 vCPUs (AMD EPYC).", "r²SCAN relaxation (24 atoms, 16 k-points, 7 steps): 29 s on 4 vCPUs (AMD EPYC).", "r²SCAN single point with band energies (24 atoms, 24 k-points, bands at 53 k-points): 11 s on 16 vCPUs (AMD EPYC).", "r²SCAN single point with band energies, 2 runs (24 atoms, 24 k-points): 14 s (bands at 6 k-points) and 17 s (bands at 16 k-points) on 4 vCPUs (AMD EPYC).", "r²SCAN+SOC single point with band energies (24 atoms, 24 k-points, bands at 15 k-points): 18 s on 16 vCPUs (AMD EPYC).", "Together these used 22 vCPU-minutes."]}}